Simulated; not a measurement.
{"formula": "Sr3ScSn2O9", "space_group": "P-3m1", "property": "magnetic ordering temperature, exchange couplings and magnons", "method": {"name": "r²SCAN linear response, with a classical Monte Carlo", "program": "The DFT code and UppASD 6.0.2"}, "notes": ["These values belong to the calculated collinear order, which may well not be the real one, and another order would have others.", "The spins are turned slightly, with all the electrons free to relax, and the energy is mapped on E = −Σ J e·e over pairs of unit vectors, so a positive J favours parallel spins.", "The Curie–Weiss temperature is much rougher than an ordering temperature, and can have the wrong sign where couplings compete.", "A coupling's neighbours are the number of such pairs that an atom of its first site has, on average.", "An element's sites are numbered as they come in the structure.", "The values leave out spin–orbit coupling.", "The remaining notes are on the crystal's structure and ground state.", "r²SCAN can give a metal moments that are too large, or that the real one lacks, and can choose the wrong order."], "caution": "Some of these results are doubtful; see the notes after them.", "structure": {"cell": {"a": 5.767, "c": 7.064}, "sites": [["Sr", "1a", 0, 0, 0], ["Sr", "2d", "1/3", "2/3", 0.3392], ["Sc", "1b", 0, 0, 0.5], ["Sn", "2d", "1/3", "2/3", 0.8332], ["O", "3e", 0.5, 0, 0], ["O", "6i", 0.1679, 0.8321, 0.6686]], "relaxed_in": "r²SCAN", "starting_structure": "a calculated one from the Alexandria database"}, "values": {"curie_temperature_K": 56, "mean_field_temperature_K": 88, "curie_weiss_temperature_K": 88, "model_keeps_the_order": true, "magnon_bandwidth_meV": 593, "spin_wave_stiffness_meV_Å2": 236, "exchange_stiffness_pJ_per_m": 0.44, "mean_spins_with_what_they_induce_μB": {"O1": 0.06, "O2": 0.13}, "chief_couplings": [{"pair": "O2–O2", "distance_Å": 2.86, "neighbours": 2, "J_meV": 2.97}, {"pair": "O2–O2", "distance_Å": 2.91, "neighbours": 4, "J_meV": 2.74}, {"pair": "O2–O2", "distance_Å": 4.08, "neighbours": 2, "J_meV": 1.59}, {"pair": "O2–O2", "distance_Å": 4.11, "neighbours": 1, "J_meV": 2.29}, {"pair": "O2–O2", "distance_Å": 5.0, "neighbours": 8, "J_meV": -0.86}, {"pair": "O1–O2", "distance_Å": 2.87, "neighbours": 4, "J_meV": 1.27}, {"pair": "O1–O2", "distance_Å": 4.06, "neighbours": 2, "J_meV": 2.03}, {"pair": "O1–O2", "distance_Å": 4.08, "neighbours": 4, "J_meV": 0.7}, {"pair": "O1–O1", "distance_Å": 2.88, "neighbours": 4, "J_meV": 0.47}]}, "ground_state": {"method": "r²SCAN", "program": "dft", "energy_above_hull_meV_per_atom": 61, "magnetic_order": "ferromagnetic", "kind_of_order_is_decided_in_this_method": false}, "notes_on_the_results": {"notes": ["No d or f shell in it has a moment of over 0.25 μB, so the model takes the atoms with the largest moments for its spins. Such moments needn't act as rigid spins, so its temperatures may be far off.", "An oxide or a halide without a gap is often a false metal, whose couplings can be far from the real crystal's.", "In this calculation it is a metal.", "All of one atom's couplings add up to: O1 +12.5, O2 +25.3 meV. The model fades them out between 12 and 24 Å, and each sum is of the faded ones, though the chief couplings are given whole.", "In the model this order is stable against every small turn, so no spiral, canting or other order lies lower.", "Moments this small change their size as they turn, which the model leaves out, so the temperatures may be wrong by a factor of two or more. Couplings that oppose this order cancel 42% of those that favour it. The Monte Carlo's figure is sensitive to errors in that share.", "The magnons are from linear spin-wave theory without anisotropy. Their stiffness is the geometric mean of three principal values that run from 190 to 260 meV Å². The higher magnons would be broadened by the electrons' spin flips. The model holds these small moments at a fixed size, so its magnons may be far off.", "The response is on a k-mesh of 525 points, with a smearing of 0.1 eV.", "A metal's distant couplings converge slowly. In our test on 142 metals of up to 16 atoms, by the force theorem, a k-mesh 1.5 times as fine, with the couplings faded out by 36 Å, changed the mean-field temperature by a median 1%. It changed those stiffnesses and magnon speeds that we would give as values by a median 3%, and one in ten by over 14%, and it reversed the order's stability against small turns in 9 of the metals.", "The remaining notes are on the crystal's structure and ground state.", "The magnetic order is undecided, since the lowest states are too close to rank with confidence.", "The ground state's Fermi level lies about 0.3 eV below a gap of about 3.8 eV, with 1 hole between them for every 15 atoms. The crystal's carriers and moments are those of holes in its anions' p bands. A functional without exact exchange spreads such holes too far, and so can a hybrid on the same symmetric structure. A real crystal would probably trap them, on single anions or in bonds between two, and not be a magnetic metal."]}, "run_times": {"this_property": ["r²SCAN single point (15 atoms, 100 k-points, spin-polarised, light settings): 8 s on 4 vCPUs (AMD EPYC).", "r²SCAN single point with exchange couplings (15 atoms, 525 k-points, spin-polarised): 5.6 min on 8 vCPUs (Intel Xeon).", "UppASD, classical Heisenberg Monte Carlo temperature scan with the model's ground state and spin waves (9 spins and 11,655 couplings per cell, supercells of some thousands of spins): 5.9 min on 4 vCPUs (AMD EPYC).", "Together these used 69 vCPU-minutes."]}}